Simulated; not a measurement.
{"title": "First ligand exchange, on β-Si₃N₄(0001) with 6.0 NH₂ and 6.0 NH per nm²: GaMe₃ binds at N–H and loses Me as CH₄", "sort": "first ligand exchange", "process": "Steps of this sort occur in a precursor's half-cycle of atomic layer deposition. These molecules and this surface are one of many combinations that were calculated for comparison, and need not be a working process.", "equation": "N–H* + GaMe₃ → N–GaMe₂* + CH₄", "notation": "A star marks what is bound to the surface. Me is methyl.", "surface": "β-Si₃N₄(0001) with 6.0 NH₂ and 6.0 NH per nm²", "molecules": ["GaMe₃, trimethylgallium (TMGa)", "CH₄, methane"], "series": [{"series": "on several surfaces: GaMe₃ binds at X–H and loses Me as CH₄", "what_changes": "the surface", "here": "β-Si₃N₄(0001) with 6.0 NH₂ and 6.0 NH per nm²"}, {"series": "on β-Si₃N₄(0001) with 6.0 NH₂ and 6.0 NH per nm²: MMe₃ binds at N–H and loses Me as CH₄", "what_changes": "the central atom M", "here": "Ga"}, {"series": "on β-Si₃N₄(0001) with 6.0 NH₂ and 6.0 NH per nm²: GaL₃ binds at N–H and loses L as HL", "what_changes": "the ligand L", "here": "Me"}, {"series": "on β-Si₃N₄(0001) with 6.0 NH₂ and 6.0 NH per nm²: GaMe₃ loses one Me after another, the first as it arrives from the gas", "what_changes": "the number of ligands already lost", "here": 0}], "method": {"slab": "The slab was cut from the bulk crystal, with five atomic planes. Its lowest layers are held at the bulk's places, and their cut bonds are capped with H. Its top was annealed with the learned potential PET-MAD-S 1.6, and r²SCAN+rVV10 then chose among several forms. The cell has r²SCAN+rVV10's own lattice constants. The crystal's own narrow channels run straight through the slab, to its held back. For this record DFT relaxed all but the 60 held atoms of the slab's 159 (Si₄₅N₆₉H₄₅), in a periodic cell of 13.16 by 13.16 Å at 120° (1.50 nm²) that is 25 Å high.", "dft": "Plane-wave PAW DFT in our DFT code, with a cutoff of 510 eV (around which the plane waves fade out), the Γ point alone, Gaussian smearing of 0.01 eV and a dipole correction. Each gas is one molecule in a box, at the same cutoff. Structures were converged on r²SCAN+rVV10's own forces, to 0.03 eV/Å unless a doubt says otherwise, by our optimiser, in which a learned potential only chooses the next point. Each energy is then a single point with a search for lower electronic states, magnetic ones included. The values in HSE06-D3(BJ), rev-vdW-DF2, RPBE and ωB97M-V are such single points on r²SCAN+rVV10's structures, and not those methods' own minima or saddles. RPBE has no dispersion term, so can put a state that dispersion binds, as it does a large adsorbed molecule, far too high.", "search": "Paths were searched with the potential PET-MAD (PET-MAD-S 1.6, learned from r²SCAN without spin), with D3(BJ) added. From 18 choices of reacting atoms it relaxed 214 poses with the bonds half made, tried to climb from 32 of them to saddles, and drove the bonds from 20 other starts, and found 46 paths, repeats included. The choices were of these sorts: at an NH₂ bonded to one Si, with that group's own hydrogen; at an NH bonded to two Si, with that group's own hydrogen; at an NH₂ bonded to one Si, with the proton of a neighbour, an NH bonded to two Si; at an NH bonded to two Si, with the proton of a neighbour, an NH₂ bonded to one Si; at an NH bonded to two Si, with that group's own hydrogen, from a start that also touches an NH₂ bonded to one Si; at an NH₂ bonded to one Si, with that group's own hydrogen, from a start that also touches an NH bonded to two Si; at an NH₂ bonded to one Si, with that group's own hydrogen, from a start that also touches an NH₂ bonded to one Si. A second learned potential made 176 further searches for saddles and relaxed 200 poses of the adsorbed gas. 6 of the lowest paths were then tried in DFT. The record gives one that runs downhill from the gas if there is one, and otherwise the lowest, preferring those without side reactions. Each saddle has a negative curvature in DFT, and was followed down on both sides. A lower path, or another reaction altogether, may exist. Any barrier between the gas and the path's start wasn't searched for in DFT.", "clusters": "A value “on a cluster” is the slab's in ωB97M-V, plus the named method's less ωB97M-V's on C3H14GaNSi, which is cut from each structure around the reacting atoms, with H on its 3 cut bonds. A gas is its own cluster. Those runs are our DFT code's, all-electron and scalar-relativistic, with the functionals in x2c-TZVPPall with added diffuse functions, and with no counterpoise correction. CCSD(T) is on restricted Hartree–Fock orbitals, with a frozen core and frozen natural orbitals, in x2c-TZVPPall, and MP2 adds the step to x2c-QZVPPall with diffuse functions, without extrapolating. Whatever the cluster leaves out, such as most of a molecule's binding by dispersion, stays the hybrid's. As a test of the cut, the change from r²SCAN+rVV10 to ωB97M-V in the barrier differs by 0.00 eV between cluster and slab, or 0% of that value.", "zero_point_terms": "They are harmonic, from the vibrations of 17 atoms at and around the reacting bonds, with all the others held. Each is for r²SCAN+rVV10's own states, and needn't suit a method whose value is between others.", "warnings": "The optimiser's points go through the program's interface for dynamics, which can warn of a trajectory's energy whenever the search jumps to an unrelated structure. A real change of electronic state at a given structure shows against its single point, and is then listed as a doubt."}, "known_errors": ["This sort of step missed our check against measurements. Against 4 measured apparent activation energies, of silanes with silica's OH and of water with Al–CH₃, with zero-point terms added, r²SCAN+rVV10 was off by 0.27 eV on average (31% of their mean size), and too low in 2. On the same structures the error was 0.26 eV (30%) in HSE06-D3(BJ), 0.28 eV (33%) in rev-vdW-DF2, 0.48 eV (56%) in RPBE. Of 5 differences over 0.3 eV between those cases, r²SCAN+rVV10 had the right sign in 3, and was off by 0.45 eV (55%) on average. One reference was measured in supercritical CO₂, and one is our slope through two measured rates. No barrier of a metal precursor, or on a nitride, was checked. As a rough test of energies, one molecule's ligand exchanges in r²SCAN+rVV10 released this share of a whole cycle's measured heat, which includes the film's condensation: 72% for Al₂O₃.", "In 97 random steps of this kind, searched with one potential, a second search with twice the tries found a path more than 0.1 eV lower, or one with no barrier, in 16, where barriers averaged 0.9 eV. Three slower ones hadn't ended, and neither search can find a mechanism that wasn't among its routes.", "On our structures, mostly of non-metals, VASP's single points repeated 133 of r²SCAN+rVV10's barriers to 0.008 eV on average (1% of their mean size), and 159 reaction energies to 0.012 eV (1%). A finer k-mesh moved such values by under 0.01 eV on average (under 1%), and by 0.17 eV at most.", "Energies are electronic ones, extrapolated to no smearing, with no zero-point, thermal or entropy terms and no spin–orbit coupling. They hold for this slab and coverage, and the slab's size wasn't varied for this case."], "reacting_bonds": {"site_and_mechanism": "at an NH₂ bonded to one Si, with that group's own hydrogen", "bonds_to_form": ["H137–C165", "Ga160–N134"], "bonds_to_break": ["N134–H137", "Ga160–C165"]}, "outcome": "One saddle was found on the path.", "values": [{"quantity": "barrier", "definition": "The energy of the saddle less that of the adsorbed complex. The path itself starts 0.04 eV above the latter, and no barrier between those two was calculated.", "eV": {"r²SCAN+rVV10": 1.38, "CCSD(T) on a cluster": 1.59, "HSE06-D3(BJ)": 1.42, "rev-vdW-DF2": 1.31, "RPBE": 1.37, "ωB97M-V": 1.57}, "agreement": "The slab's 4 methods with dispersion span 0.26 eV, or 19% of r²SCAN+rVV10's value.", "zero_point_term_to_add_eV": {"r²SCAN+rVV10": -0.13}}, {"quantity": "saddle's energy from the gas", "definition": "The energy of the saddle less that of the reactants apart. It's negative where the saddle lies below the gas's level.", "eV": {"r²SCAN+rVV10": 0.31, "CCSD(T) on a cluster": 0.48, "HSE06-D3(BJ)": 0.28, "rev-vdW-DF2": 0.42, "RPBE": 1.28, "ωB97M-V": 0.52}, "agreement": "The slab's 4 methods with dispersion agree on the sign, and span 0.24 eV, or 77% of r²SCAN+rVV10's value. RPBE, without dispersion, has the same sign as r²SCAN+rVV10.", "zero_point_term_to_add_eV": {"r²SCAN+rVV10": -0.04}}, {"quantity": "reverse barrier", "definition": "The energy of the saddle less that of the path's end.", "eV": {"r²SCAN+rVV10": 1.42, "CCSD(T) on a cluster": 1.63, "HSE06-D3(BJ)": 1.45, "rev-vdW-DF2": 1.43, "RPBE": 1.61, "ωB97M-V": 1.6}, "agreement": "The slab's 4 methods with dispersion span 0.18 eV, or 13% of r²SCAN+rVV10's value.", "zero_point_term_to_add_eV": {"r²SCAN+rVV10": -0.11}}, {"quantity": "adsorption energy", "definition": "The energy of the adsorbed complex less that of the reactants apart. It's negative where the gas binds, before it reacts. Only places near the reacting sites were searched.", "eV": {"r²SCAN+rVV10": -1.08, "CCSD(T) on a cluster": -1.11, "HSE06-D3(BJ)": -1.14, "rev-vdW-DF2": -0.89, "RPBE": -0.09, "ωB97M-V": -1.06}, "agreement": "The slab's 4 methods with dispersion agree on the sign, and span 0.25 eV, or 23% of r²SCAN+rVV10's value. RPBE, without dispersion, has the same sign as r²SCAN+rVV10.", "zero_point_term_to_add_eV": {"r²SCAN+rVV10": 0.09}}, {"quantity": "reaction energy", "definition": "The energy of the products apart less that of the reactants apart. It's negative where the step releases energy. The surface after was relaxed from this path's end, and may not be in its lowest form.", "eV": {"r²SCAN+rVV10": -0.95, "CCSD(T) on a cluster": -0.99, "HSE06-D3(BJ)": -1.01, "rev-vdW-DF2": -0.9, "RPBE": -0.48, "ωB97M-V": -0.92}, "agreement": "The slab's 4 methods with dispersion agree on the sign, and span 0.11 eV, or 12% of r²SCAN+rVV10's value. RPBE, without dispersion, has the same sign as r²SCAN+rVV10.", "zero_point_term_to_add_eV": {"r²SCAN+rVV10": 0.02}}, {"quantity": "reaction energy before anything leaves", "definition": "The energy of the path's end less that of the reactants apart.", "eV": {"r²SCAN+rVV10": -1.11, "CCSD(T) on a cluster": -1.15, "HSE06-D3(BJ)": -1.16, "rev-vdW-DF2": -1.01, "RPBE": -0.32, "ωB97M-V": -1.08}, "agreement": "The slab's 4 methods with dispersion agree on the sign, and span 0.15 eV, or 14% of r²SCAN+rVV10's value. RPBE, without dispersion, has the same sign as r²SCAN+rVV10.", "zero_point_term_to_add_eV": {"r²SCAN+rVV10": 0.07}}, {"quantity": "desorption energy of what leaves", "definition": "The energy of the products apart less that of the path's end. It includes the surface's relaxation afterwards, and no barrier to it was searched for.", "eV": {"r²SCAN+rVV10": 0.17, "CCSD(T) on a cluster": 0.16, "HSE06-D3(BJ)": 0.15, "rev-vdW-DF2": 0.11, "RPBE": -0.15, "ωB97M-V": 0.17}, "agreement": "The slab's 4 methods with dispersion agree on the sign, and span 0.06 eV, or 35% of r²SCAN+rVV10's value. RPBE, without dispersion, has the opposite sign to r²SCAN+rVV10.", "zero_point_term_to_add_eV": {"r²SCAN+rVV10": -0.05}}], "rate_constants": {"about": "log₁₀ of rates in s⁻¹ over one saddle at one site, by harmonic transition-state theory. Each takes its method's energies, and r²SCAN+rVV10's quantum vibrations of the atoms that the zero-point terms cover, with those under 50 cm⁻¹ raised to that. The spread is that of the methods with dispersion. It isn't the whole error, since tunnelling, other paths, anharmonic motion and the other atoms' entropy are left out. None is given where a barrier is too low for the theory, or from a molecule that the method binds by under 3kT. They haven't been checked against measurements, and aren't rates of growth or etching.", "tables": [{"of": "From the gas over the saddle. It's for a free site and an ideal gas at 1 Torr, and holds while adsorbed molecules mostly desorb again. None is given where they would mostly fill the site.", "rates": [{"celsius": 100, "log10_per_second": {"r²SCAN+rVV10": -4.6, "CCSD(T) on a cluster": null, "HSE06-D3(BJ)": null, "rev-vdW-DF2": -6.1, "RPBE": -17.8, "ωB97M-V": -7.4}}, {"celsius": 200, "log10_per_second": {"r²SCAN+rVV10": -3.8, "CCSD(T) on a cluster": -5.7, "HSE06-D3(BJ)": -3.6, "rev-vdW-DF2": -5.0, "RPBE": -14.2, "ωB97M-V": -6.1}, "spread_in_decades": 2.5}, {"celsius": 300, "log10_per_second": {"r²SCAN+rVV10": -3.3, "CCSD(T) on a cluster": -4.8, "HSE06-D3(BJ)": -3.1, "rev-vdW-DF2": -4.3, "RPBE": -11.9, "ωB97M-V": -5.1}, "spread_in_decades": 2.0}, {"celsius": 400, "log10_per_second": {"r²SCAN+rVV10": -2.9, "CCSD(T) on a cluster": -4.2, "HSE06-D3(BJ)": -2.7, "rev-vdW-DF2": -3.7, "RPBE": -10.2, "ωB97M-V": -4.5}, "spread_in_decades": 1.8}]}, {"of": "From the adsorbed complex over the saddle. The molecule can desorb instead, so this doesn't rank gases by how readily they react.", "rates": [{"celsius": 100, "log10_per_second": {"r²SCAN+rVV10": -4.4, "CCSD(T) on a cluster": -7.2, "HSE06-D3(BJ)": -5.0, "rev-vdW-DF2": -3.5, "RPBE": null, "ωB97M-V": -7.0}, "spread_in_decades": 3.7}, {"celsius": 200, "log10_per_second": {"r²SCAN+rVV10": -0.8, "CCSD(T) on a cluster": -3.0, "HSE06-D3(BJ)": -1.2, "rev-vdW-DF2": -0.1, "RPBE": null, "ωB97M-V": -2.8}, "spread_in_decades": 2.9}, {"celsius": 300, "log10_per_second": {"r²SCAN+rVV10": 1.6, "CCSD(T) on a cluster": -0.3, "HSE06-D3(BJ)": 1.2, "rev-vdW-DF2": 2.2, "RPBE": null, "ωB97M-V": -0.1}, "spread_in_decades": 2.5}, {"celsius": 400, "log10_per_second": {"r²SCAN+rVV10": 3.2, "CCSD(T) on a cluster": 1.7, "HSE06-D3(BJ)": 2.9, "rev-vdW-DF2": 3.7, "RPBE": null, "ωB97M-V": 1.8}, "spread_in_decades": 2.0}]}, {"of": "Backwards from the path's end over the saddle. The molecule can desorb instead, so this doesn't rank gases by how readily they react.", "rates": [{"celsius": 100, "log10_per_second": {"r²SCAN+rVV10": -6.4, "CCSD(T) on a cluster": -9.3, "HSE06-D3(BJ)": -6.8, "rev-vdW-DF2": null, "RPBE": null, "ωB97M-V": -8.9}}]}]}, "notes": ["A separate search over sites and conformers found no product of this equation alone that lies more than 0.05 eV below this path's."], "states": {"about": "All of these are r²SCAN+rVV10's, unless a key names another method. An atom's number is its place in the cell, and a bonded neighbour is any atom within about 1.3 times the sum of the covalent radii, which at a saddle can be a mere contact. Energies count from the surface before the step, with any arriving gas far away. An imaginary wavenumber is from DFT's curvature along a direction that the optimiser's model gave, so its size is a lower limit. Stiff vibrations are the harmonic ones above 1300 cm⁻¹, of the atoms around the reacting bonds alone. A slab's gap and edges are those of the whole thin slab at its k-points, surface states and underside included, so they aren't the material's own. Where a molecule has no bound empty level, its LUMO is a state of its box. The dipole is the whole cell's, and is positive where its positive end is on top.", "in_order": [{"state": "the surface before the step", "is": "a minimum", "lengths_Å": {"N134–H137": 1.01}, "stiff_vibrations_per_cm": [1536, 3525, 3624], "bonded_neighbours_Å": {"N134": "H140 1.01, H137 1.01, Si86 1.73", "H137": "N134 1.01"}, "bader_charges_e": {"N134": -1.57, "H137": 0.36}, "gap_eV": {"r²SCAN+rVV10": 3.73, "HSE06-D3(BJ)": 4.21}, "band_edges_from_the_vacuum_eV": {"r²SCAN+rVV10": {"highest_filled": -4.25, "lowest_empty": -0.52}, "HSE06-D3(BJ)": {"highest_filled": -4.84, "lowest_empty": -0.63}}, "dipole_e_Å": 0.76}, {"state": "the arriving gas", "is": "a molecule of GaC₃H₉", "lengths_Å": {"Ga160–C165": 1.96}, "bonded_neighbours_Å": {"Ga160": "C161 1.96, C165 1.96, C169 1.96", "C165": "H168 1.09, H167 1.09, H166 1.09, Ga160 1.96"}, "bader_charges_e": {"Ga160": 1.31, "C165": -0.41}, "homo_lumo_gap_eV": {"r²SCAN+rVV10": 5.43, "HSE06-D3(BJ)": 6.16}}, {"state": "the adsorbed complex", "is": "a minimum off the path, the lowest that was found with the gas whole, which may lie at another site", "energy_eV": -1.08, "lengths_Å": {"Ga160–C165": 1.99, "Ga160–N134": 2.14, "Ga160–H137": 2.49}, "bonded_neighbours_Å": {"N134": "H137 1.02, H140 1.02, Si86 1.77, Ga160 2.14", "H137": "N134 1.02", "Ga160": "C165 1.99, C161 1.99, C169 1.99, N134 2.14", "C165": "H168 1.09, H167 1.09, H166 1.09, Ga160 1.99"}, "bader_charges_e": {"N134": -1.54, "H137": 0.38, "Ga160": 1.38, "C165": -0.41, "sum over the atoms from the gas": -0.12}, "gap_eV": {"r²SCAN+rVV10": 4.04, "HSE06-D3(BJ)": 4.62}, "dipole_e_Å": 0.04}, {"state": "the path's start", "is": "a minimum", "energy_eV": -1.04, "lengths_Å": {"H137–C165": 2.66, "Ga160–N134": 2.15, "N134–H137": 1.02, "Ga160–C165": 1.99}}, {"state": "the saddle", "is": "a saddle", "energy_eV": 0.31, "lengths_Å": {"H137–C165": 1.43, "Ga160–N134": 2.0, "N134–H137": 1.34, "Ga160–C165": 2.26}, "angles_deg": {"N134–H137–C165": 163, "Ga160–C165–H137": 54, "H137–N134–Ga160": 63, "C165–Ga160–N134": 80}, "imaginary_wavenumber_per_cm": 1450, "bonded_neighbours_Å": {"N134": "H140 1.02, H137 1.34, Si86 1.73, Ga160 2.00", "H137": "N134 1.34, Ga160 1.83", "Ga160": "H137 1.83, C169 1.96, C161 1.96, C165 2.26, N134 2.00", "C165": "H167 1.09, H168 1.09, H166 1.10, Ga160 2.26"}, "bader_charges_e": {"N134": -1.73, "H137": 0.37, "Ga160": 1.44, "C165": -0.43}, "gap_eV": {"r²SCAN+rVV10": 3.8, "HSE06-D3(BJ)": 4.31}, "dipole_e_Å": 0.52}, {"state": "the path's end", "is": "a minimum", "energy_eV": -1.11, "lengths_Å": {"H137–C165": 1.09, "Ga160–N134": 1.83, "N134–H137": 3.3, "Ga160–C165": 3.28}, "bonded_neighbours_Å": {"N134": "H140 1.02, Si86 1.72, Ga160 1.83", "H137": "C165 1.09", "Ga160": "N134 1.83, C169 1.95, C161 1.96", "C165": "H166 1.09, H168 1.09, H167 1.09, H137 1.09"}, "bader_charges_e": {"N134": -1.78, "H137": 0.01, "Ga160": 1.41, "C165": -0.01}, "gap_eV": {"r²SCAN+rVV10": 3.64, "HSE06-D3(BJ)": 4.12}, "dipole_e_Å": 0.67}, {"state": "the surface after the step", "is": "a minimum", "lengths_Å": {"Ga160–N134": 1.82}, "bonded_neighbours_Å": {"N134": "H140 1.02, Si86 1.72, Ga160 1.82", "Ga160": "N134 1.82, C169 1.95, C161 1.96"}, "bader_charges_e": {"N134": -1.78, "Ga160": 1.41}, "gap_eV": {"r²SCAN+rVV10": 3.65, "HSE06-D3(BJ)": 4.13}, "band_edges_from_the_vacuum_eV": {"r²SCAN+rVV10": {"highest_filled": -4.36, "lowest_empty": -0.71}, "HSE06-D3(BJ)": {"highest_filled": -4.94, "lowest_empty": -0.81}}, "dipole_e_Å": 0.67}, {"state": "the leaving gas", "is": "a molecule of CH₄", "lengths_Å": {"H137–C165": 1.09}, "bonded_neighbours_Å": {"H137": "C165 1.09", "C165": "H168 1.09, H137 1.09, H166 1.09, H167 1.09"}, "bader_charges_e": {"H137": 0.0, "C165": 0.02}, "homo_lumo_gap_eV": {"r²SCAN+rVV10": 9.74, "HSE06-D3(BJ)": 10.18}}]}, "structures": {"about": "Positions in Å of the reacting groups and the atoms that hold them, with the vacuum along +z. The slab is periodic in its plane, so two bonded atoms may be printed a cell apart. The minima and saddles are r²SCAN+rVV10's.", "the path's start": "Si86 1.54 9.83 13.00; N134 1.99 8.90 14.43; H137 2.99 8.70 14.36; H140 1.57 7.97 14.32; Ga160 1.99 9.20 16.56; C161 1.03 7.53 17.04; H162 0.03 7.48 16.59; H163 0.90 7.44 18.12; H164 1.59 6.64 16.71; C165 3.97 9.18 16.79; H166 4.23 9.15 17.85; H167 4.44 10.08 16.37; H168 4.43 8.31 16.31; C169 1.09 10.89 17.07; H170 1.66 11.78 16.77; H171 0.07 10.97 16.70; H172 1.04 10.92 18.16", "the saddle": "Si86 1.52 9.81 13.04; N134 1.94 8.91 14.46; H137 3.02 8.96 15.26; H140 1.78 7.92 14.25; Ga160 1.60 9.15 16.41; C161 0.95 7.45 17.14; H162 -0.07 7.24 16.79; H163 0.94 7.44 18.23; H164 1.59 6.63 16.79; C165 3.86 9.02 16.41; H166 3.72 8.87 17.49; H167 4.40 9.96 16.29; H168 4.49 8.19 16.08; C169 1.23 10.93 17.12; H170 1.88 11.69 16.69; H171 0.19 11.21 16.96; H172 1.40 10.93 18.20", "the path's end": "Si86 1.53 9.81 13.04; N134 1.98 8.91 14.44; H137 4.58 8.25 16.34; H140 1.84 7.92 14.24; Ga160 1.80 9.22 16.23; C161 1.49 7.57 17.25; H162 0.46 7.24 17.11; H163 1.67 7.68 18.32; H164 2.14 6.78 16.86; C165 4.91 8.83 17.20; H166 4.21 8.72 18.03; H167 4.97 9.88 16.92; H168 5.89 8.48 17.51; C169 1.86 11.00 17.02; H170 2.24 11.76 16.34; H171 0.84 11.30 17.31; H172 2.47 11.01 17.93"}, "run_times": ["search for the step's paths with the learned potential PET-MAD and D3(BJ) (172 atoms): 4,508 s on 16 vCPUs (Intel Xeon).", "first guesses at the step's saddles with the learned potential PET-MAD and D3(BJ) (172 atoms): 570 s on 16 vCPUs (AMD EPYC).", "searches for saddles and their ends with a learned potential, and not DFT, 3 runs (172 atoms): 44 to 332 s each on one shared H100.", "turning groups about their bonds, with no energies: 5 s on 4 vCPUs (AMD EPYC).", "relaxations with a learned potential, and not DFT, 2 runs (167 to 172 atoms): 59 to 64 s each on one shared H100.", "checks of the proposed structures with the learned potential PET-MAD and D3(BJ), 2 runs (172 atoms): 92 to 539 s each on 8 vCPUs (AMD EPYC, Intel Xeon).", "r²SCAN+rVV10 relaxation in our DFT code, with the learned potential PET-MAD choosing the steps, 10 runs (159 to 172 atoms): 33 to 146 s each on 16 vCPUs (AMD EPYC).", "r²SCAN+rVV10 single point in our DFT code, with a search for lower electronic states, 13 runs (159 to 172 atoms): 46 to 92 s each on 16 vCPUs (AMD EPYC).", "r²SCAN+rVV10 relaxation of a molecule in our DFT code, with the learned potential PET-MAD choosing the steps, 3 runs (5 to 13 atoms): 18 to 26 s each on 8 vCPUs (AMD EPYC).", "r²SCAN+rVV10 single point of a molecule in our DFT code, with a search for lower electronic states, 3 runs (5 to 13 atoms): 20 to 27 s each on 8 vCPUs (AMD EPYC).", "r²SCAN+rVV10 search for saddles and their ends in our DFT code, with the learned potential PET-MAD choosing the steps (172 atoms): 903 s on 16 vCPUs (AMD EPYC).", "search for the lowest product with the learned potential PET-MAD and D3(BJ) (172 atoms): 801 s on 16 vCPUs (AMD EPYC).", "rev-vdW-DF2 single point of a molecule in our DFT code, with a search for lower electronic states, 2 runs (5 to 13 atoms): 14 to 32 s each on 8 vCPUs (AMD EPYC, Intel Xeon).", "RPBE single point of a molecule in our DFT code, with a search for lower electronic states, 2 runs (5 to 13 atoms): 10 to 15 s each on 8 vCPUs (AMD EPYC).", "HSE06-D3(BJ) single point of a molecule in our DFT code, with a search for lower electronic states, 2 runs (5 to 13 atoms): 13 to 29 s each on 8 vCPUs (AMD EPYC).", "ωB97M-V single point of a molecule in our DFT code, with a search for lower electronic states, 2 runs (5 to 13 atoms): 32 to 85 s each on 8 vCPUs (AMD EPYC).", "rev-vdW-DF2 single point in our DFT code, with a search for lower electronic states (159 atoms): 39 s on 16 vCPUs (AMD EPYC).", "RPBE single point in our DFT code, with a search for lower electronic states (159 atoms): 32 s on 16 vCPUs (Intel Xeon).", "HSE06-D3(BJ) single point in our DFT code, with a search for lower electronic states (159 atoms): 13 s on one H200.", "ωB97M-V single point in our DFT code, with a search for lower electronic states (159 atoms): 23 s on one H200.", "rev-vdW-DF2 single points on 4 structures in our DFT code, with a search for lower electronic states (172 atoms): 209 s on 16 vCPUs (AMD EPYC).", "RPBE single points on 4 structures in our DFT code, with a search for lower electronic states (172 atoms): 118 s on 16 vCPUs (AMD EPYC).", "HSE06-D3(BJ) single points on 4 structures in our DFT code, with a search for lower electronic states (172 atoms): 50 s on one H200.", "ωB97M-V single points on 4 structures in our DFT code, with a search for lower electronic states (172 atoms): 105 s on one H200.", "r²SCAN+rVV10 force constants by finite differences in our DFT code, 5 runs (159 to 172 atoms): 188 to 1,314 s each on 16 vCPUs (AMD EPYC, Intel Xeon).", "r²SCAN+rVV10 force constants by finite differences in our DFT code, 2 runs (5 to 13 atoms): 49 to 409 s each on 8 vCPUs (AMD EPYC, Intel Xeon).", "single points of a molecule or a capped cluster in HSE06-D3(BJ), ωB97M-V, r²SCAN+rVV10, in a triple-zeta basis, in our DFT code, 7 runs (5 to 20 atoms): 4 to 20 s each on 8 vCPUs (AMD EPYC).", "CCSD(T) of a molecule or a capped cluster in a triple-zeta basis, with MP2 in a quadruple-zeta one, in our DFT code, 3 runs (5 to 13 atoms): 6 to 62 s each on 8 vCPUs (AMD EPYC).", "CCSD(T) of a molecule or a capped cluster in a triple-zeta basis, with MP2 in a quadruple-zeta one, in our DFT code, 4 runs (15 to 20 atoms): 33 to 87 s each on 16 vCPUs (AMD EPYC, Intel Xeon)."]}